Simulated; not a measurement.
{"formula": "SrBi2FeO6", "space_group": "R3", "property": "magnetic ground state among collinear orders", "method": {"name": "r²SCAN+U (U = 2.5 eV on Fe)", "program": "dft", "known_error": "On oxides and halides with a U in our tests, it told rightly whether a magnet has a net moment or is an antiferromagnet in 158 of 184, missed measured ordered moments by 0.3 μB on average, and gave an order to 10 of 11 that really have none. Its competing phases and elements may have used any of our builds. Put on one zero, their energies agreed within 0.13 meV per atom in nine of ten, but about one magnetic run in fifty ended in another state."}, "notes": ["The moments are spins alone, and a site's is that within a sphere whose radius is about 0.4 of its atom's shortest bond.", "A label such as Bi1 counts that element's sites, in the structure's order.", "The values with spin–orbit coupling rest on a further run, with no atom moved and the spins started along c. All the others leave it out.", "Moments that are too large can reverse the polarisation's sign, as they do in iron."], "caution": "Some of these results are doubtful; see the notes after them.", "structure": {"cell": {"a": 5.776, "c": 15.209}, "sites": [["Sr", "3a", 0, 0, 0], ["Bi", "3a", 0, 0, 0.2195], ["Bi", "3a", 0, 0, 0.7299], ["Fe", "3a", 0, 0, 0.5194], ["O", "9b", 0.0513, 0.3333, 0.126], ["O", "9b", 0.084, 0.7021, 0.2827]], "relaxed_in": "r²SCAN+U (U = 2.5 eV on Fe)", "starting_structure": "a calculated one from the Alexandria database"}, "values": {"magnetic_order": "ferromagnetic", "kind_of_order_is_decided_in_this_method": false, "net_moment_μB_per_formula_unit": 4.01, "magnetisation_T": 0.32, "site_moments_μB": {"Bi1": -0.1, "Fe": 3.97, "O2": -0.06}, "spin_polarisation_at_fermi_level_percent": -93, "with_spin_orbit": {"sizes_of_spin_moments_μB": {"Fe": 3.96}, "net_spin_moment_μB_per_formula_unit": 4.01}, "without_it_on_the_same_k_points": {"sizes_of_spin_moments_μB": {"Fe": 3.97}, "net_spin_moment_μB_per_formula_unit": 4.0}, "list_of_orders": [{"order": "parallel spins", "energy_meV_per_magnetic_atom": 0}, {"order": "spins opposed in none of the Fe–Fe pairs at 5.78 Å and all at 6.07 Å", "energy_meV_per_magnetic_atom": 2.4}, {"order": "spins opposed in 1/3 of the Fe–Fe pairs at 5.78 Å and 1/6 at 6.07 Å", "energy_meV_per_magnetic_atom": 15.3}, {"order": "spins opposed in 2/3 of the Fe–Fe pairs at 5.78 Å and 2/3 at 6.07 Å", "energy_meV_per_magnetic_atom": 29}]}, "ground_state": {"method": "r²SCAN+U", "program": "dft", "energy_above_hull_meV_per_atom": 132}, "notes_on_the_results": {"notes": ["By their coarse meshes of k-points, the list's energies can be several meV off.", "The polarisation is averaged over about 0.1 eV, and is negative since it favours the minority spin.", "One spin's valence bands overlap the other's conduction bands, or nearly do, so the crystal isn't a half-metal. For that and for its polarisation, the Fermi level is found with no smearing, since smearing would put it beyond both of those edges.", "The magnetic order is undecided, since the lowest states are too close to rank with confidence. One of them has opposed spins and no net moment, and the values are for another.", "This is the lowest state found from six collinear starts. The list's distances and energies, per Fe, are from rougher runs with fewer k-points, on the structure relaxed from parallel spins. With the full k-points, and relaxed only where that promised a gain, the best other state lies 2.6 meV per Fe higher. The gap depends on the order: in r²SCAN+U and on the same k-points, another state, with opposed spins and no net moment, has a gap of 0.46 eV. The list leaves out further states, from +31 up.", "The Fe ions lie on a symmetry axis and, by a rough count from the net moment, may have their d level partly filled, and no run started from a Jahn–Teller distortion that alternates from ion to ion. So r²SCAN+U could have missed a gap that needs such a distortion, or an order of the orbitals or charges.", "The electrons with a U may settle in several states, and this is the lowest that a search found in this cell.", "The minority spin has a gap of 1.81 eV, with the Fermi level within 0.05 eV of its lower edge.", "The crystal comes out as a metal with its U, which suits insulators: a U favours moments, and an order of charges or orbitals that would open a gap can be missed."]}}